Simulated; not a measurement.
{"formula": "CoCmO3", "space_group": "R-3c", "property": "altermagnetism and spin splitting", "method": {"name": "r²SCAN+U (U = 2.3 eV on Co)", "program": "dft", "known_error": "Its classing of a given order agreed with a second analysis for all 137 antiferromagnets in our tests, so it is as sure as the calculated order and structure."}, "notes": ["In the calculated order, spins are opposed in all of the Cm–Cm pairs at 3.78 Å and in none at 5.27 Å. The real crystal's pattern can be another.", "The values leave out spin–orbit coupling.", "The remaining notes are on the crystal's structure and ground state.", "Nearly all the compounds of Cm from which the hull is built are copies of like elements' compounds, so a missing competing phase is likelier than usual.", "In our tests on oxides, the gap in r²SCAN with a U missed measured ones by 0.5 eV on average, and was about as often too wide as too narrow.", "With spin–orbit coupling a gap in r²SCAN+U is usually too narrow, so it needn't be nearer the real one than the gap without.", "r²SCAN+U can choose the wrong magnetic order, or give one to a crystal that really has none."], "caution": "The crystal's structure or ground state is in some doubt; see the notes after the results.", "values": {"is_altermagnet": false, "largest_spin_moment_within_a_sphere_μB": 6.39}, "structure": {"cell": {"a": 5.409, "c": 12.743}, "sites": [["Co", "6b", 0, 0, 0], ["Cm", "6a", 0, 0, 0.25], ["O", "18e", 0.4296, 0, 0.25]], "relaxed_in": "r²SCAN+U (U = 2.3 eV on Co)", "starting_structure": "a guess, made by putting other elements into another crystal's structure, with its cell estimated from like compounds, by learned potentials and a fit to DFT's volumes"}, "ground_state": {"method": "r²SCAN+U", "program": "dft", "energy_above_hull_meV_per_atom": 40, "magnetic_order": "antiferromagnetic"}, "notes_on_the_results": {"notes": ["It isn't an altermagnet, since no symmetry takes one spin's atoms to the other's, though its moments cancel. None of the orders that were searched is one.", "The remaining notes are on the crystal's structure and ground state.", "Another structure of this formula, one built by analogy with a form of NdCoO₃, in space group Pnma, lies 14 meV per atom below the crystal."]}}